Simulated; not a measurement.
{"material": "amorphous SiO₂/largely crystalline HfO₂ with an oxide layer of 75% W and 25% Ce", "family": "dipole layers between amorphous silica and largely crystalline hafnia", "design": {"dopant": "W", "codopant": "Ce", "share": 25}, "added_cations_1e14_per_cm2": {"Ce": 1.81, "W": 5.44}, "method": "Learned potentials made this structure. NEP89 quenched the two films, and PET-MAD relaxed them, and then, with every mass set to 25 u, melted the middle of the stack at 5000 K, held it at 3200 K for 4.5 ps, cooled it to 1400 K in 9 ps and then to 100 K, and relaxed it. r²SCAN at 500 eV (PAW, Γ point, dipole correction) then relaxed it for up to 12 steps, towards 0.12 eV/Å. Atoms tagged 0 stayed where the potentials put them, and those tagged 2 moved as one body. The undoped stacks' and crystalline oxides' values were calculated beforehand in the DFT code, with the same PAW files. A threshold shift is the vacuum step of a blank, which is the same stack with a layer of HfO₂, less this stack's.", "check_against_measurements": "This method missed its check: for six elements, differences between mean shifts were 0.32 V off, where 0.25 was allowed and predicting no change gives 0.44. That supports a large change's direction, and not its size. The other quantities are unchecked. No measured shift was compared for Ce. No measured shift was compared for W.", "limits": "There is no silicon channel, gate metal or fixed charge, and the layer was put at the interface by hand. The potentials have no explicit long-range electrostatics. PET-MAD's energies favour large dipoles more than r²SCAN's do, so it probably exaggerates differences between layers. The slab's free faces can set its gap. The melt's height is fixed by an assumed volume for each oxide, which the added thickness mostly repeats.", "note": "This is one small glass. Its step scatters from glass to glass by 0.6 to 1.2 V, depending on the layer, so only the mean of many is a prediction. A state's shares are as the DFT code divides it among the atoms, and another division would give other shares.", "zero_of_the_shifts": "The blank only adds HfO₂ to HfO₂, which should shift nothing, yet its vacuum step lies 0.26 ± 0.05 V from that of the stack with no layer, for an unknown cause. So the zero of these shifts is unsure by about that much, and those from the blank were mostly more negative than the measured ones.", "threshold_shift_of_all_cells_V": {"mean": -0.38, "standard_error": 0.066, "cells": 123, "mean_from_the_stack_with_no_layer": -0.108}, "r2SCAN": {"vacuum_step_hafnia_less_silica_eV": -0.66, "slab_gap_eV": 1.321, "highest_filled_state_shares": {"O": 0.95, "Si": 0.0, "Hf": 0.05, "W": 0.0, "Ce": 0.0}, "lowest_empty_state_shares": {"O": 0.04, "Si": 0.0, "Hf": 0.0, "W": 0.01, "Ce": 0.96}, "threshold_shift_V": -1.726, "largest_force_left_eV_per_angstrom": 0.17, "dopants": {"Ce": {"effective_coordination_number": 5.08, "oxygen_bond_angstrom": 2.219, "share_of_its_oxygens_on_Si": 0.1, "share_of_its_oxygens_on_Hf": 0.5}, "W": {"effective_coordination_number": 4.07, "oxygen_bond_angstrom": 1.801, "share_of_its_oxygens_on_Si": 0.13, "share_of_its_oxygens_on_Hf": 0.35}}, "Si_O_Si_bridges": 46, "oxygens_on_one_Si": 4, "O_O_bonds": 0}, "structure_from_the_learned_potentials": {"cell_angstrom": [10.5, 10.5, 31.0], "elements": "O Si Si Si O O O Si O O O Si Si O Si O Si Si Si O Si O O Si O O O Si Si O O O O O Si O O Si O O Si O O O O Si O O Si O O O O Si O Si O O O Si Si O O Si O O O O O O O O Hf O O Hf O O O O Hf O O Hf Hf O Hf O O O Hf O Hf O O O O O Hf O Hf O O O Hf O O Hf O O Hf Hf O O Hf O O O O Hf Hf O O O O Hf O Hf O O Hf O O O Hf O O O Hf O Hf O O Hf W O O O O O O O O O O W O O O W O W O Ce O Ce W O O O O O W O", "tags": "111000111110010001101110010110011100010110000011001010110000011100100001212122111212211222111112212121112212111121222211221111222212112222221121111111111111111111111111111111", "positions_angstrom": [[3.553, 3.162, 12.489], [3.274, 4.439, 11.558], [6.641, 7.047, 9.382], [1.159, 3.825, 6.221], [6.919, 7.622, 6.236], [6.469, 1.469, 6.458], [10.301, 4.042, 10.086], [0.073, 4.394, 11.638], [9.949, 3.058, 12.37], [2.005, 6.21, 15.166], [3.834, 9.286, 11.289], [8.874, 3.632, 6.546], [10.361, 4.846, 8.722], [6.619, 0.208, 15.293], [3.841, 4.795, 6.025], [1.033, 4.197, 7.808], [7.846, 0.888, 7.135], [7.774, 0.447, 10.269], [4.633, 10.234, 10.219], [4.77, 3.497, 5.626], [7.948, 5.529, 11.637], [9.451, 0.337, 10.446], [2.093, 8.833, 15.958], [8.081, 8.376, 7.12], [1.217, 0.791, 8.458], [9.554, 5.651, 11.978], [1.856, 8.238, 7.638], [6.756, 0.898, 13.817], [0.384, 10.475, 9.692], [8.982, 2.022, 6.84], [10.392, 9.069, 9.09], [4.359, 1.251, 10.814], [5.625, 7.47, 10.578], [6.868, 6.352, 12.513], [2.26, 1.358, 7.355], [3.602, 4.779, 7.624], [3.718, 9.927, 8.848], [8.357, 2.658, 12.336], [2.317, 4.683, 5.432], [7.595, 1.663, 11.297], [4.071, 1.647, 12.384], [7.567, 8.204, 8.68], [1.594, 2.268, 6.206], [10.159, 4.002, 5.595], [4.715, 6.122, 5.703], [6.066, 3.047, 6.509], [4.179, 5.71, 12.01], [6.284, 10.126, 10.321], [0.318, 7.854, 8.114], [0.245, 6.421, 8.887], [1.41, 10.275, 10.928], [8.157, 9.908, 6.579], [7.006, 7.752, 15.212], [4.162, 3.597, 8.566], [7.98, 1.95, 13.752], [5.371, 6.808, 12.037], [7.372, 3.883, 5.984], [3.384, 2.216, 8.167], [7.768, 0.681, 8.721], [3.17, 9.232, 7.472], [5.41, 7.195, 6.713], [3.787, 4.066, 10.063], [7.644, 5.946, 10.074], [2.484, 9.805, 12.04], [5.585, 6.609, 8.228], [2.811, 0.039, 6.578], [2.94, 0.6, 12.92], [9.612, 7.793, 6.993], [8.996, 4.578, 7.869], [4.389, 8.449, 6.781], [5.712, 3.369, 8.081], [4.984, 7.858, 13.199], [4.233, 0.076, 25.139], [1.846, 5.274, 21.891], [5.706, 0.077, 23.754], [3.245, 0.11, 21.522], [2.941, 8.834, 25.511], [8.226, 7.075, 23.56], [1.098, 1.863, 18.03], [4.134, 5.006, 18.311], [0.536, 1.93, 20.276], [8.229, 3.576, 23.561], [2.661, 8.744, 18.689], [4.234, 3.577, 25.142], [6.818, 5.329, 24.046], [3.072, 3.876, 16.233], [0.585, 5.241, 20.134], [5.701, 7.078, 23.752], [0.134, 1.826, 25.562], [0.134, 8.828, 25.564], [5.826, 1.762, 20.309], [9.64, 5.37, 21.637], [8.409, 3.61, 21.399], [8.961, 1.119, 17.066], [9.785, 3.571, 19.854], [2.98, 0.078, 23.553], [5.381, 8.825, 25.567], [7.068, 7.206, 19.971], [9.485, 3.576, 25.142], [9.198, 6.137, 16.635], [1.567, 5.331, 24.04], [1.836, 8.945, 21.838], [7.552, 4.009, 11.988], [7.14, 1.753, 21.892], [1.571, 1.828, 24.039], [0.45, 7.08, 23.749], [7.067, 5.4, 21.813], [6.821, 1.827, 24.047], [7.171, 0.038, 19.879], [1.815, 1.87, 21.931], [5.701, 8.817, 20.356], [8.472, 7.042, 21.442], [5.705, 3.578, 23.755], [1.837, 3.594, 19.943], [1.57, 8.829, 24.037], [0.454, 0.078, 23.748], [0.132, 5.328, 25.564], [5.379, 5.328, 25.568], [7.121, 8.863, 21.914], [3.217, 3.529, 21.465], [9.483, 7.077, 25.142], [8.232, 0.071, 23.561], [8.008, 8.515, 17.648], [0.703, 0.592, 15.483], [6.852, 5.637, 18.034], [8.56, 0.062, 21.412], [2.978, 3.579, 23.558], [9.488, 0.074, 25.141], [8.192, 5.329, 25.515], [8.194, 1.829, 25.516], [0.793, 9.091, 19.939], [2.938, 5.333, 25.511], [5.343, 9.046, 18.084], [9.644, 8.706, 21.229], [6.819, 8.827, 24.045], [2.974, 7.086, 23.556], [0.453, 3.579, 23.749], [2.942, 1.83, 25.51], [4.23, 7.079, 25.14], [5.382, 1.827, 25.568], [3.124, 7.054, 21.412], [4.415, 1.852, 21.87], [8.192, 8.826, 25.518], [5.839, 5.475, 19.935], [0.179, 0.578, 17.109], [9.475, 6.538, 19.37], [6.869, 9.93, 13.066], [6.851, 3.59, 20.049], [10.257, 7.922, 14.714], [5.381, 1.586, 13.333], [0.328, 9.432, 17.841], [3.392, 0.305, 17.1], [4.587, 9.188, 15.434], [1.923, 0.299, 19.992], [1.446, 5.52, 17.996], [1.453, 7.842, 14.65], [5.773, 1.609, 18.078], [1.659, 4.741, 11.776], [3.806, 7.116, 16.801], [8.29, 6.736, 17.94], [9.908, 0.254, 19.839], [5.989, 8.845, 14.415], [4.25, 2.934, 19.703], [3.539, 2.342, 17.845], [9.594, 1.863, 21.731], [7.11, 0.071, 17.555], [2.938, 5.488, 17.065], [1.958, 8.589, 12.984], [4.346, 5.198, 21.367], [4.561, 7.164, 19.93], [4.328, 8.783, 21.822], [1.487, 7.094, 20.171], [3.685, 9.001, 17.306], [4.65, 0.067, 20.07]]}, "structure_after_r2SCAN": {"cell_angstrom": [10.5, 10.5, 31.0], "elements": "O Si Si Si O O O Si O O O Si Si O Si O Si Si Si O Si O O Si O O O Si Si O O O O O Si O O Si O O Si O O O O Si O O Si O O O O Si O Si O O O Si Si O O Si O O O O O O O O Hf O O Hf O O O O Hf O O Hf Hf O Hf O O O Hf O Hf O O O O O Hf O Hf O O O Hf O O Hf O O Hf Hf O O Hf O O O O Hf Hf O O O O Hf O Hf O O Hf O O O Hf O O O Hf O Hf O O Hf W O O O O O O O O O O W O O O W O W O Ce O Ce W O O O O O W O", "tags": "111000111110010001101110010110011100010110000011001010110000011100100001212122111212211222111112212121112212111121222211221111222212112222221121111111111111111111111111111111", "positions_angstrom": [[3.568, 3.259, 12.464], [3.281, 4.534, 11.537], [6.621, 7.07, 9.4], [1.159, 3.825, 6.221], [6.919, 7.622, 6.236], [6.469, 1.469, 6.458], [10.301, 4.055, 10.091], [0.072, 4.447, 11.636], [9.955, 3.122, 12.391], [1.493, 6.847, 15.455], [3.819, 9.354, 11.32], [8.874, 3.632, 6.546], [10.361, 4.846, 8.722], [6.399, 0.457, 15.387], [3.841, 4.795, 6.025], [1.033, 4.197, 7.808], [7.846, 0.888, 7.135], [7.779, 0.49, 10.276], [4.631, 10.27, 10.226], [4.77, 3.497, 5.626], [7.932, 5.573, 11.661], [9.443, 0.331, 10.443], [1.687, 9.588, 15.985], [8.081, 8.376, 7.12], [1.217, 0.791, 8.458], [9.548, 5.704, 11.955], [1.856, 8.238, 7.638], [6.718, 0.994, 13.88], [0.375, 10.483, 9.686], [8.982, 2.022, 6.84], [10.392, 9.069, 9.09], [4.357, 1.308, 10.773], [5.636, 7.538, 10.61], [6.872, 6.416, 12.548], [2.26, 1.358, 7.355], [3.602, 4.779, 7.624], [3.718, 9.927, 8.848], [8.365, 2.707, 12.364], [2.317, 4.683, 5.432], [7.641, 1.724, 11.287], [4.089, 1.749, 12.336], [7.567, 8.204, 8.68], [1.594, 2.268, 6.206], [10.159, 4.002, 5.595], [4.715, 6.122, 5.703], [6.066, 3.047, 6.509], [4.179, 5.808, 12.005], [6.287, 10.174, 10.36], [0.318, 7.854, 8.114], [0.245, 6.421, 8.887], [1.411, 10.339, 10.916], [8.157, 9.908, 6.579], [6.628, 8.011, 15.599], [4.162, 3.597, 8.566], [7.982, 1.992, 13.773], [5.378, 6.908, 12.096], [7.372, 3.883, 5.984], [3.384, 2.216, 8.167], [7.768, 0.681, 8.721], [3.17, 9.232, 7.472], [5.41, 7.195, 6.713], [3.804, 4.116, 10.053], [7.607, 5.959, 10.094], [2.475, 9.92, 12.049], [5.585, 6.609, 8.228], [2.811, 0.039, 6.578], [2.944, 0.73, 12.89], [9.612, 7.793, 6.993], [8.996, 4.578, 7.869], [4.389, 8.449, 6.781], [5.712, 3.369, 8.081], [4.982, 7.928, 13.291], [3.736, 0.951, 25.332], [1.338, 6.17, 22.087], [5.208, 0.952, 23.948], [2.741, 0.968, 21.707], [2.444, 9.709, 25.705], [7.729, 7.95, 23.753], [0.606, 2.621, 18.221], [3.627, 5.749, 18.576], [0.011, 2.79, 20.48], [7.732, 4.451, 23.754], [2.2, 9.667, 18.744], [3.736, 4.452, 25.335], [6.32, 6.204, 24.239], [2.55, 4.578, 16.492], [0.056, 6.113, 20.362], [5.204, 7.953, 23.945], [-0.363, 2.701, 25.756], [-0.363, 9.703, 25.758], [5.305, 2.607, 20.482], [9.116, 6.244, 21.851], [7.875, 4.476, 21.591], [8.362, 1.878, 17.289], [9.229, 4.441, 20.056], [2.483, 0.953, 23.747], [4.884, 9.7, 25.761], [6.564, 8.092, 20.149], [8.988, 4.451, 25.336], [8.821, 6.975, 16.915], [1.07, 6.206, 24.234], [1.34, 9.785, 22.019], [7.549, 4.057, 12.032], [6.632, 2.605, 22.059], [1.074, 2.704, 24.232], [-0.048, 7.955, 23.943], [6.553, 6.283, 21.988], [6.324, 2.702, 24.241], [6.64, 0.9, 20.025], [1.314, 2.72, 22.121], [5.184, 9.674, 20.54], [7.954, 7.925, 21.643], [5.208, 4.453, 23.948], [1.258, 4.462, 20.193], [1.072, 9.704, 24.231], [-0.043, 0.954, 23.942], [-0.365, 6.203, 25.758], [4.882, 6.203, 25.761], [6.613, 9.75, 22.096], [2.686, 4.373, 21.659], [8.986, 7.952, 25.335], [7.734, 0.946, 23.755], [7.548, 9.376, 17.83], [0.132, 1.342, 15.733], [6.391, 6.468, 18.247], [8.032, 0.937, 21.587], [2.481, 4.454, 23.751], [8.991, 0.95, 25.334], [7.695, 6.204, 25.709], [7.697, 2.704, 25.71], [0.264, 9.931, 20.15], [2.441, 6.208, 25.704], [4.872, 9.773, 18.222], [9.138, 9.587, 21.437], [6.322, 9.702, 24.238], [2.477, 7.962, 23.749], [-0.044, 4.454, 23.943], [2.445, 2.705, 25.704], [3.733, 7.954, 25.333], [4.885, 2.702, 25.761], [2.611, 7.916, 21.605], [3.935, 2.708, 22.06], [7.695, 9.702, 25.711], [5.338, 6.355, 20.13], [-0.399, 1.361, 17.351], [8.959, 7.437, 19.6], [6.808, 9.981, 13.245], [6.258, 4.446, 20.263], [9.93, 8.636, 14.615], [5.409, 1.704, 13.256], [-0.177, 10.216, 18.051], [3.19, 1.023, 16.976], [4.273, 9.53, 15.443], [1.389, 1.127, 20.204], [0.923, 6.27, 18.235], [1.112, 8.446, 14.759], [5.265, 2.504, 18.235], [1.659, 4.812, 11.738], [3.289, 7.817, 17.047], [7.812, 7.59, 18.135], [9.373, 1.122, 20.008], [5.74, 9.045, 14.586], [3.581, 3.598, 19.873], [3.07, 2.994, 17.98], [9.082, 2.73, 21.931], [6.501, 0.841, 17.692], [2.422, 6.195, 17.334], [1.886, 8.808, 13.076], [3.828, 6.019, 21.514], [4.039, 8.023, 20.125], [3.827, 9.653, 22.008], [1.012, 7.963, 20.313], [3.236, 9.726, 17.371], [4.117, 0.905, 20.208]]}, "run_times": ["melt and quench of 2 cells with the learned potential PET-MAD, 64 runs (174 atoms): 2,205 to 5,605 s each on 4 vCPUs (AMD EPYC, Intel Xeon).", "r²SCAN relaxation, 128 runs (174 atoms): 479 to 16,549 s each on 16 vCPUs (AMD EPYC, Intel Xeon).", "HSE06 single point, 4 runs (174 atoms): 662 to 1,140 s each on 16 vCPUs (AMD EPYC, Intel Xeon)."]}